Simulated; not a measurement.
{"formula": "SrMnF6", "space_group": "R-3m", "property": "band gap", "method": {"name": "HSE06, without phonons or spin–orbit coupling", "program": "dft", "known_error": "In our tests on 44 magnetic insulators of 3d metals, HSE06 missed the measured gap, mostly an edge of absorption, by 0.7 eV on average, and was usually too wide."}, "notes": ["The least direct gap is taken within one spin.", "Excitations within a partly filled d shell can absorb light far below this gap.", "Coordinates of k are in the reciprocal axes of the conventional cell.", "The remaining notes are on the crystal's structure and ground state.", "r²SCAN+U can choose the wrong magnetic order, or give one to a crystal that really has none."], "caution": "The crystal's structure or ground state is in some doubt; see the notes after the results.", "structure": {"cell": {"a": 7.117, "c": 6.775}, "sites": [["Sr", "3a", 0, 0, 0], ["Mn", "3b", 0, 0, 0.5], ["F", "18h", 0.1168, 0.8832, 0.6614]], "relaxed_in": "r²SCAN+U (U = 1.7 eV on Mn)", "starting_structure": "a calculated one from the Materials Cloud three-dimensional crystals database, as copied in the data set Massive Atomic Diversity"}, "values": {"band_gap_eV": 5.18, "gap_type": "between opposite spins", "valence_top_at": "Γ", "conduction_bottom_at": "Γ", "least_direct_gap_eV": 5.26, "least_direct_gap_at": "zone-boundary point k = (0.5, 0.5, 0)", "sizes_of_the_largest_moments_within_atomic_spheres_μB": {"Mn": 2.52}}, "ground_state": {"method": "r²SCAN+U", "program": "dft", "energy_above_hull_meV_per_atom": 0, "band_gap_eV": 3.59, "magnetic_order": "ferromagnetic", "kind_of_order_is_decided_in_this_method": false}, "notes_on_the_results": {"notes": ["The valence top is in the minority spin, and the conduction bottom in the other.", "The remaining notes are on the crystal's structure and ground state.", "The magnetic order is undecided, since the lowest states are too close to rank with confidence.", "The gap depends on the order: in r²SCAN+U and on the same k-points, another state, with opposed spins and no net moment, has a gap that is 0.09 eV wider."]}, "run_times": {"this_property": ["HSE06 single point with band energies (8 atoms, 54 k-points, bands at 4 k-points, spin-polarised): 26 s on 16 vCPUs (Intel Xeon)."]}}